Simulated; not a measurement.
{"formula": "LiAgTcF6", "space_group": "P-31c", "property": "effective masses", "method": {"name": "r²SCAN without spin–orbit coupling or phonons, as the bare bands' conductivity masses, averaged over each edge's carriers at 300 K", "program": "The DFT code and BoltzTraP2 26.3.1"}, "notes": ["A carrier's mass is the harmonic mean over directions.", "The distance to the next band is the least at one k-point, among the states within 0.1 eV of the edge.", "The moments are held in their order, which a real crystal may have lost at 300 K. Another order, even of nearly the same energy, can halve or double a heavy mass.", "Values are capped at 50 mₑ. A heavier mass is only rough, and the interpolation's noise can make it far too light.", "Coordinates of k are in the reciprocal axes of the conventional cell.", "The remaining notes are on the crystal's structure and ground state.", "r²SCAN can choose the wrong magnetic order, or give one to a crystal that really has none."], "caution": "Some of these results are doubtful; see the notes after them.", "structure": {"cell": {"a": 5.236, "c": 10.434}, "sites": [["Li", "2c", "1/3", "2/3", 0.25], ["Ag", "2b", 0, 0, 0], ["Tc", "2d", "2/3", "1/3", 0.25], ["F", "12i", 0.0123, 0.3685, 0.6473]], "relaxed_in": "r²SCAN", "starting_structure": "a calculated one from the Alexandria database"}, "values": {"electron_mass_mₑ": "over 50", "electron_masses_by_direction_mₑ": {"in the ab plane": "over 50", "along c": "over 50"}, "electron_density_of_states_mass_mₑ": 34, "effective_density_of_conduction_states_at_300_K_per_cm3": 5e+21, "conduction_bottom_at": "near k = (0.33, 0.33, 0.08)", "distance_to_the_next_conduction_band_of_its_spin_eV": 0.05, "hole_mass_mₑ": 12, "hole_masses_by_direction_mₑ": {"in the ab plane": 14, "along c": 10}, "hole_density_of_states_mass_mₑ": 15, "effective_density_of_valence_states_at_300_K_per_cm3": 1.4e+21, "valence_top_at": "near k = (0.66, −0.33, 0.31)", "distance_to_the_next_valence_band_of_its_spin_eV": 0.0}, "ground_state": {"method": "r²SCAN", "program": "dft", "energy_above_hull_meV_per_atom": 12, "magnetic_order": "antiferromagnetic", "kind_of_order_is_decided_in_this_method": false}, "notes_on_the_results": {"notes": ["The conduction band comes within 0.02 eV of its bottom at a point near k = (0.66, −0.33, 0.31) too.", "Electrons, whose edge lies at a point near k = (0.33, 0.33, 0.08): 100 mₑ in the ab plane and 910 along c, with a harmonic mean of 140. Their band comes within 0.02 eV of that edge at a point near k = (0.66, −0.33, 0.31), where the gap counts as direct. Their density-of-states mass, with all bands and valleys, is 34.3 mₑ. At the edge's own wavevector, the next band of its spin lies 0.07 eV higher. Among the states within 0.1 eV of the edge, that vertical distance falls to about 0.05 eV.", "The remaining notes are on the crystal's structure and ground state.", "The magnetic order is undecided, since the lowest states are too close to rank with confidence.", "The gap depends on the order: in r²SCAN and on the same k-points, another state, with a net moment of 3.0 μB per formula unit, has a gap that is 0.19 eV narrower.", "Without a U, the gap in r²SCAN of a compound with moments on an open d shell can be several times too narrow."], "on_the_method": {"known_error": "We have no test on magnets or on bands as narrow as its electrons' and holes', whose masses depend strongly on the functional, and whose real carriers often hop as small polarons."}}, "run_times": {"this_property": ["r²SCAN single point with band energies, 6 runs (18 atoms, 196 k-points, spin-polarised): from 18 s (bands at 2 k-points) to 2.1 min (bands at 320 k-points) on 16 vCPUs, summing to 5.1 min.", "BoltzTraP2, band interpolation and Boltzmann transport (18 atoms, 16 bands, 127 irreducible k-points): 9 s on 4 vCPUs (AMD EPYC).", "Together these used 82 vCPU-minutes."]}}